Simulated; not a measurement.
{"subject": "A step of wet etching: the Ge–Si bond of Ge(OH)₃–SiH₃, attacked in water by ClO⁻, as an oxidant, with 3 further water molecules", "context": "The cluster is a free molecule that stands for one site of SiGe, with no lattice to hold it. The etchant is met in alkaline hypochlorite. Clusters and etchants are crossed systematically, so this needn't be a workable etch, and one step's rate isn't a film's etch rate.", "cluster_smiles": "[OH][Ge:1]([OH])([OH])[SiH3:2]", "etchant_smiles": "[O-:3][Cl:4]", "numbered_atoms": "1 is the centre, 2 leaves it, and 3 or an atom like it attacks, and parts from 4. Protons on N, O, S and halogens are free to move, so the names are of the starting forms.", "total_charge": -1, "method": {"search": "A learned potential (OrbMol-v2), with a correction for the solvent that we fitted to DFT, searched at random for the complexes, intermediates and saddles, with protons passing directly or by way of the other molecules. It kept only paths on which the named etchant breaks the named bond, though a water may bind the centre too, and which leave the cluster's other bonds whole. So an attack by another of the molecules, on another bond or on a capping group may be faster. Most of that search ran on a quicker network that we taught to copy the potential, which then refined the lowest. A further search sought only a 1,2-shift, in which the oxidant's O binds one end of the bond, and the other end moves on to it as the oxidant splits. All structures are closed shells, so no path by way of radicals, or of the solid's own electrons and holes, was searched.", "structures_and_vibrations": "B3LYP-D4 in PySCF, in a C-PCM continuum of water with SMD's radii (but at least 2 Å for metals), then converged the lowest candidates, followed each saddle downhill to both its ends by relaxations in short steps, and gave the vibrations, by differences of its forces. Its basis is def2-SVP on H to F, and def2-TZVP on heavier atoms without the main groups' f functions, with diffuse functions on N, chalcogens and halogens. Every structure, vibration and energy here is from DFT or beyond. ", "energies": "Final energies are single points by PySCF, in the def2-TZVPD basis with density fitting, in SMD's continuum of water at 25 °C, with SMD18's radii for Br and I and at least 2 Å for each metal. Elements past Kr have def2's scalar-relativistic core potentials, and there is no other relativity, no spin–orbit coupling and no counterpoise correction. The second continuum is C-PCM, with 1.2 times the van der Waals radii (1.32 Å for H, and at least 2.4 Å for metals) and no surface tensions. The values in a vacuum are on the same structures. There most ions with two or more negative charges don't bind their last electrons, which only the basis holds in. CCSD(T) is a composite estimate of its basis limit in a vacuum, with ωB97M-V's solvation energy added: Hartree–Fock in quadruple zeta, MP2's correlation extrapolated from triple and quadruple zeta (both by PySCF), and Psi4's DLPNO-CCSD(T) less its local MP2 in triple zeta, with its normal cut-offs, but for a tight one on pairs and looser ones on triples. The bases are jun-cc-pV(n+d)Z for H, B to F and Al to Cl, cc-pwCVnZ for the d block, and aug-cc-pwCVnZ less its highest diffuse shell for the heavier p block, with core potentials from Cu on. The d block's outer cores and the heavier p block's d shells are correlated, and other cores are frozen. On 14 small reactions of ours, the local approximation was 0.014 eV (0.6% of their mean size) from canonical CCSD(T) on average, and at most 0.04 eV (3%), and bound every complex a little too weakly.", "charges_and_bond_orders": "Charges, Wiberg's bond orders (both in intrinsic atomic orbitals) and frontier levels are ωB97M-V's in SMD. Atoms are numbered by their lines in that point's own structure, and angles are in degrees.", "free_energies": "A free energy adds to each method's energy the zero-point and thermal terms of a rigid rotor and harmonic oscillator, with Grimme's free-rotor entropy for soft modes, at 1 mol/L. Each state is the lowest arrangement that was found for it, with no symmetry number or entropy of conformers, so values are for one bond. Changes of conformer and of hydrogen bonds, the moves of protons away from an intermediate's centre or within the reactants' and products' complexes, and a metal's uptake of water are all taken to be fast.", "barriers_and_rates": "The barrier is the largest rise in free energy along the path, from the separate reactants, their complex, or any intermediate that is reached before that rise's top. B3LYP-D4, with estimated thermal terms, judges which minima off the path are so reached. But where such a minimum seemed deep enough to raise the barrier, and its way in lay within about 30 kJ/mol of that top, ωB97M-V at 25 °C settles it for all methods. Every method's barrier is along the path that is lowest by ωB97M-V, which needn't be its own lowest. Rates are Eyring's, with no tunnelling or recrossing. The continuum is that of pure water at 25 °C at every temperature, which is a rough stand-in for a hot or concentrated bath, and its own entropy is counted in the energy. Bringing molecules together costs a gas's entropy here, so a barrier from the separate reactants probably grows too fast with temperature, by roughly 15 kJ/mol in 100 K, and these rates give no reliable activation energy."}, "known_errors": "These calculations missed their check against measurements, in every method. On 31 measured rates of molecules in water, ωB97M-V's barriers are 13 kJ/mol (17%) off on average, which is over a hundredfold in rate. It orders 49 of 53 clearly different pairs of molecules' rates rightly, but its differences are about as far off as the measured ones are large. Against 19 etch rates of Si, Ge and their compounds, each taken as one site's barrier, it's 27 kJ/mol (30%) off, and orders only 16 of 21 clear pairs rightly, so it doesn't predict selectivities. Its 22 activation energies are 30 kJ/mol (51%) too low on average. No molecule tested an oxidation, fluoride's attack on Si, or any bond of Si or Ge but Si–O, and nothing tested HfO₂, ZrO₂, a low-k film or any III–V compound but AlN. For bonds of Ge, ωB97M-V rightly makes SiGe slower than Si in TMAH, but with a barrier 40 kJ/mol (46%) too high. That of Ge in H₂O₂ is 57 (83%) too high, which wrongly makes it slower than Si there, though it really etches far faster. The products' complex is the lowest oxidised form that was found, which may lie further steps beyond the last saddle. The search sought only the transfer of the oxidant's O, and not of its Cl, which may be much faster. In our own tests, three new searches in place of the one, with an earlier and less thorough way of following them up, moved 102 barriers by 4 kJ/mol (6%) on average, 13 of them by over 10, and by at most 26. Converging and vibrating the structures again in a triple-zeta basis on every atom moved 21 smaller cases' barriers by 1.2 kJ/mol (1.4%) on average, and by at most 4. The forces leave out the grid's response. Adding it, on a finer grid, moved 34 structures' free energies by 0.3 kJ/mol on average (0.4% of a typical barrier), and by at most 3.", "separate_reactants": {"about": "The zero of every level is the cluster alone at 1 mol/L, and the etchant together with its waters at 1 mol/L, each in the continuum.", "cluster": {"centre": "Ge2", "centre's_charge": 1.35, "centre's_neighbours": [{"atoms": "Ge2–Si5", "group": "SiH₃, which leaves", "length_ang": 2.4, "bond_order": 0.9, "charge": 0.41}, {"atoms": "Ge2–O1", "group": "OH", "length_ang": 1.802, "bond_order": 0.75, "charge": -0.89, "hydrogen_bonds_accepted": 0, "angle_from_the_leaving_atom": 115}, {"atoms": "Ge2–O3", "group": "OH", "length_ang": 1.795, "bond_order": 0.76, "charge": -0.88, "hydrogen_bonds_accepted": 0, "angle_from_the_leaving_atom": 117}, {"atoms": "Ge2–O4", "group": "OH", "length_ang": 1.808, "bond_order": 0.73, "charge": -0.89, "hydrogen_bonds_accepted": 0, "angle_from_the_leaving_atom": 114}], "highest_filled_eV": -10.209, "lowest_empty_eV": 0.716}, "etchant_with_its_waters": {"molecules": "OCl⁻ + 3 H₂O", "highest_filled_eV": -9.177, "imaginary_modes_counted_as_real_per_cm": ["35i"]}}, "mechanism": "oxidation in several steps", "lowest_path_found": [{"point": "the reactants' complex", "molecules": "GeSiH₆O₃ + OCl⁻ + 3 H₂O", "free_energy_at_25_C_kJ_per_mol": {"ωB97M-V": 25.7, "PBE0-D3(BJ)": 20.3, "r²SCAN-D4": 17.2, "LC-ωPBE-D3(BJ)": 27.7, "ωB97M-V in C-PCM": 17.6}, "energy_without_thermal_terms_by_ωB97M-V_kJ_per_mol": -48.3, "centre": "Ge2", "centre's_charge": 1.33, "centre's_neighbours": [{"atoms": "Ge2–Si5", "group": "SiH₃, which leaves", "length_ang": 2.399, "bond_order": 0.89, "charge": 0.37}, {"atoms": "Ge2–O1", "group": "OH", "length_ang": 1.79, "bond_order": 0.79, "charge": -0.9, "hydrogen_bonds_accepted": 0, "angle_from_the_leaving_atom": 115}, {"atoms": "Ge2–O3", "group": "OH", "length_ang": 1.785, "bond_order": 0.8, "charge": -0.92, "hydrogen_bonds_accepted": 0, "angle_from_the_leaving_atom": 117}, {"atoms": "Ge2–O4", "group": "OH", "length_ang": 1.821, "bond_order": 0.69, "charge": -0.88, "hydrogen_bonds_accepted": 1, "angle_from_the_leaving_atom": 110}]}, {"point": "saddle 1", "what": "Between the two ends of its descents, Si5–O6 forms.", "unstable_mode_per_cm": "73i", "that_mode_mostly_changes": ["Si5–O6"], "free_energy_at_25_C_kJ_per_mol": {"ωB97M-V": 28.7, "PBE0-D3(BJ)": 28.9, "r²SCAN-D4": 23.9, "LC-ωPBE-D3(BJ)": 35.0, "ωB97M-V in C-PCM": 21.5}, "energy_without_thermal_terms_by_ωB97M-V_kJ_per_mol": -45.9, "centre": "Ge2", "centre's_charge": 1.3, "centre's_neighbours": [{"atoms": "Ge2–Si5", "group": "SiH₃(O), which leaves", "length_ang": 2.411, "bond_order": 0.87, "charge": 0.45}, {"atoms": "Ge2–O1", "group": "OH", "length_ang": 1.811, "bond_order": 0.74, "charge": -0.89, "hydrogen_bonds_accepted": 0, "angle_from_the_leaving_atom": 114}, {"atoms": "Ge2–O3", "group": "OH", "length_ang": 1.798, "bond_order": 0.78, "charge": -0.9, "hydrogen_bonds_accepted": 0, "angle_from_the_leaving_atom": 120}, {"atoms": "Ge2–O4", "group": "OH", "length_ang": 1.822, "bond_order": 0.7, "charge": -0.88, "hydrogen_bonds_accepted": 1, "angle_from_the_leaving_atom": 115}], "other_changing_bonds": [{"atoms": "Si5–O6", "length_ang": 2.297, "bond_order": 0.17}]}, {"point": "intermediate 1", "what": "an intermediate with the bond whole", "molecules": "GeSiH₆O₄Cl⁻ + 3 H₂O", "free_energy_at_25_C_kJ_per_mol": {"ωB97M-V": 22.7, "PBE0-D3(BJ)": 21.4, "r²SCAN-D4": 9.8, "LC-ωPBE-D3(BJ)": 38.4, "ωB97M-V in C-PCM": 14.8}, "energy_without_thermal_terms_by_ωB97M-V_kJ_per_mol": -53.9, "centre": "Ge2", "centre's_charge": 1.24, "centre's_neighbours": [{"atoms": "Ge2–Si5", "group": "SiH₃(O), which leaves", "length_ang": 2.473, "bond_order": 0.76, "charge": 0.58}, {"atoms": "Ge2–O1", "group": "OH", "length_ang": 1.806, "bond_order": 0.75, "charge": -0.91, "hydrogen_bonds_accepted": 0, "angle_from_the_leaving_atom": 116}, {"atoms": "Ge2–O3", "group": "OH", "length_ang": 1.822, "bond_order": 0.73, "charge": -0.89, "hydrogen_bonds_accepted": 0, "angle_from_the_leaving_atom": 120}, {"atoms": "Ge2–O4", "group": "OH", "length_ang": 1.839, "bond_order": 0.68, "charge": -0.88, "hydrogen_bonds_accepted": 1, "angle_from_the_leaving_atom": 115}]}, {"point": "saddle 2", "what": "Between the two ends of its descents, Ge2–O6 forms, Ge2–Si5 breaks and O6–Cl7 breaks.", "unstable_mode_per_cm": "74i", "that_mode_mostly_changes": ["Ge2–O6", "Si5–O6"], "free_energy_at_25_C_kJ_per_mol": {"ωB97M-V": 32.3, "PBE0-D3(BJ)": 33.5, "r²SCAN-D4": 28.3, "LC-ωPBE-D3(BJ)": 41.7, "ωB97M-V in C-PCM": 21.6}, "energy_without_thermal_terms_by_ωB97M-V_kJ_per_mol": -45.0, "centre": "Ge2", "centre's_charge": 1.28, "centre's_neighbours": [{"atoms": "Ge2–Si5", "group": "SiH₃(O), which leaves", "length_ang": 2.403, "bond_order": 0.86, "charge": 0.49}, {"atoms": "Ge2–O1", "group": "OH", "length_ang": 1.832, "bond_order": 0.69, "charge": -0.88, "hydrogen_bonds_accepted": 1, "angle_from_the_leaving_atom": 115}, {"atoms": "Ge2–O3", "group": "OH", "length_ang": 1.816, "bond_order": 0.73, "charge": -0.89, "hydrogen_bonds_accepted": 0, "angle_from_the_leaving_atom": 116}, {"atoms": "Ge2–O4", "group": "OH", "length_ang": 1.804, "bond_order": 0.75, "charge": -0.91, "hydrogen_bonds_accepted": 0, "angle_from_the_leaving_atom": 119}, {"atoms": "Ge2–O6", "group": "O(Cl)(Si)", "length_ang": 2.778, "bond_order": 0.08, "charge": -0.76, "hydrogen_bonds_accepted": 1, "angle_from_the_leaving_atom": 48}], "other_changing_bonds": [{"atoms": "Si5–O6", "length_ang": 2.129, "bond_order": 0.23}], "other_imaginary_modes_counted_as_real_per_cm": ["26i"]}, {"point": "the products' complex", "molecules": "GeSiH₆O₄ + Cl⁻ + 3 H₂O", "free_energy_at_25_C_kJ_per_mol": {"ωB97M-V": -416.0, "PBE0-D3(BJ)": -401.6, "r²SCAN-D4": -413.9, "LC-ωPBE-D3(BJ)": -408.6, "ωB97M-V in C-PCM": -434.6}, "energy_without_thermal_terms_by_ωB97M-V_kJ_per_mol": -499.1, "centre": "Ge2", "centre's_charge": 1.77, "centre's_neighbours": [{"atoms": "Ge2–Si5", "group": "SiH₃(O), which leaves", "length_ang": 3.178, "bond_order": 0, "charge": 1.04}, {"atoms": "Ge2–O1", "group": "OH", "length_ang": 1.775, "bond_order": 0.78, "charge": -0.89, "hydrogen_bonds_accepted": 0}, {"atoms": "Ge2–O3", "group": "O(Si)", "length_ang": 1.765, "bond_order": 0.74, "charge": -0.98, "hydrogen_bonds_accepted": 0}, {"atoms": "Ge2–O4", "group": "OH", "length_ang": 1.77, "bond_order": 0.79, "charge": -0.9, "hydrogen_bonds_accepted": 0}, {"atoms": "Ge2–O6", "group": "OH", "length_ang": 1.771, "bond_order": 0.78, "charge": -0.9, "hydrogen_bonds_accepted": 0}]}], "barrier": {"at_25_C_kJ_per_mol": {"ωB97M-V": 32.3, "PBE0-D3(BJ)": 33.5, "r²SCAN-D4": 28.3, "LC-ωPBE-D3(BJ)": 41.7, "ωB97M-V in C-PCM": 21.6}, "range_over_the_methods_kJ_per_mol": 20.1, "that_range_as_percent_of_ωB97M-V's_barrier": 62, "by_ωB97M-V_it_runs": "from the separate reactants to saddle 2", "its_parts_by_ωB97M-V_kJ_per_mol": {"energy_in_a_vacuum": -140.5, "the_continuum": 95.4, "zero_point_energy": 15.7, "thermal_enthalpy": -5.4, "minus_T_times_entropy": 67.0}, "the_same_rise_by_the_structures'_B3LYP-D4_kJ_per_mol": 37.3}, "rates": [{"celsius": 25, "barrier_by_ωB97M-V_kJ_per_mol": 32.3, "log10_of_the_rate_per_second_with_1_mol_per_L_of_etchant": {"ωB97M-V": 7.1, "PBE0-D3(BJ)": 6.9, "r²SCAN-D4": 7.8, "LC-ωPBE-D3(BJ)": 5.5, "ωB97M-V in C-PCM": 9.0}, "log10_of_the_dilute_rate_constant_from_the_separate_reactants_by_ωB97M-V_L_per_mol_s": 7.1}, {"celsius": 80, "barrier_by_ωB97M-V_kJ_per_mol": 44.2, "log10_of_the_rate_per_second_with_1_mol_per_L_of_etchant": {"ωB97M-V": 6.3, "PBE0-D3(BJ)": 6.1, "r²SCAN-D4": 6.9, "LC-ωPBE-D3(BJ)": 4.9, "ωB97M-V in C-PCM": 7.9}}], "net_reaction": {"about": "That bond's reaction with the neutral reagent, between separate molecules in the continuum with no explicit water, each at 1 mol/L but for water, which is pure. The path's own products may differ from these, as by taking up water. Against eight measured equilibria, ωB97M-V's net reactions are 28 kJ/mol (109%) too favourable for the four in which HF replaces a borate's OH, and 6 (47%) off on average for the rest.", "smiles": "OCl + [OH][Ge]([OH])([OH])[SiH3] >> Cl + [OH][Ge]([OH])([OH])[O][SiH3]", "free_energy_at_25_C_kJ_per_mol": {"ωB97M-V": -360.0, "PBE0-D3(BJ)": -341.5, "r²SCAN-D4": -355.2, "LC-ωPBE-D3(BJ)": -360.5, "CCSD(T)": -363.8, "ωB97M-V in C-PCM": -365.8}, "energy_without_thermal_terms_by_ωB97M-V_kJ_per_mol": -363.1}, "other_saddles_or_held_points": {"about": "These are the structures' own B3LYP-D4 energies, with no thermal terms, above the reactants' complex. None is on the paths above.", "list": [{"between": ["the reactants' complex", "the products' complex"], "is_a_saddle": false, "energy_kJ_per_mol": 32.0, "changing_bonds_ang": ["Si–O 3.37"]}, {"between": ["the products' complex", "an adduct"], "is_a_saddle": true, "energy_kJ_per_mol": 53.4, "changing_bonds_ang": ["Ge–Si 2.48", "Ge–O 2.00", "Si–O 2.38", "O–Cl 1.86"]}]}, "starts_in_the_search": 11940, "series": ["Ge–SiH₃, with OH or SiH₃ on the centre, in which what changes is the number of SiH₃ groups on the centre", "Ge–SiH₃, with H or OH on the centre, in which what changes is the number of OH groups on the centre", "Ge–SiH₃, with OH or F on the centre, in which what changes is the number of F groups on the centre", "M(OH)₃–M′H₃, in which what changes is the elements M and M′", "Ge(OH)₃–SiH₃ with each etchant"], "structures_ang": {"the separate cluster": ["O -1.385 -1.308 1.090", "Ge -0.523 0.125 0.419", "O -1.978 1.059 -0.066", "O 0.119 1.086 1.810", "Si 1.091 -0.348 -1.293", "H -0.780 -2.038 1.298", "H -1.753 1.912 -0.469", "H 1.022 0.824 2.055", "H 0.416 -1.147 -2.342", "H 2.199 -1.111 -0.672", "H 1.572 0.945 -1.831"], "the reactants' complex": ["O 0.256 0.203 -2.511", "Ge -0.136 -0.525 -0.923", "O -1.100 -1.950 -1.399", "O -1.262 0.679 -0.150", "Si 1.755 -0.922 0.500", "O -1.932 -3.012 0.833", "Cl -0.571 -3.795 1.497", "O 0.147 2.979 0.221", "O -2.240 -0.677 2.006", "O 1.731 2.466 -1.960", "H 0.829 1.002 -2.393", "H -1.443 -2.417 -0.565", "H -1.638 0.286 0.683", "H 1.299 -0.934 1.909", "H 2.397 -2.208 0.141", "H 2.708 0.196 0.287", "H -0.436 3.742 0.090", "H -0.441 2.183 0.141", "H -2.106 -1.598 1.611", "H -1.635 -0.630 2.761", "H 1.211 2.716 -1.155", "H 2.606 2.217 -1.626"], "saddle 1": ["O -0.187 1.613 -2.631", "Ge -0.175 0.401 -1.286", "O -0.695 -1.022 -2.254", "O -1.618 0.951 -0.318", "Si 1.892 0.328 -0.048", "O 0.755 -1.391 0.966", "Cl 1.680 -2.111 2.200", "O -1.061 3.540 0.509", "O -1.566 -0.576 1.974", "O -0.076 -3.243 -0.742", "H 0.126 2.482 -2.336", "H -0.520 -1.870 -1.776", "H -1.691 0.447 0.531", "H 1.848 0.853 1.335", "H 2.829 -0.777 -0.349", "H 2.540 1.481 -0.784", "H -0.124 3.494 0.751", "H -1.282 2.620 0.227", "H -0.671 -0.910 1.676", "H -1.386 -0.035 2.756", "H -0.865 -3.662 -0.367", "H 0.246 -2.612 -0.034"], "intermediate 1": ["O 0.209 0.405 -2.528", "Ge -0.375 -0.525 -1.094", "O -1.416 -1.704 -2.013", "O -1.558 0.682 -0.369", "Si 1.360 -1.337 0.469", "O -0.191 -2.283 0.983", "Cl 0.018 -3.512 2.207", "O -0.190 2.979 0.193", "O -2.175 -0.636 2.036", "O 1.994 2.218 -1.317", "H 0.869 1.077 -2.242", "H -1.633 -2.469 -1.457", "H -1.875 0.346 0.501", "H 1.540 -0.798 1.849", "H 2.107 -2.590 0.165", "H 2.351 -0.369 -0.205", "H -0.659 3.726 -0.206", "H -0.749 2.184 -0.008", "H -1.466 -1.266 1.770", "H -1.820 -0.174 2.811", "H 1.263 2.553 -0.740", "H 2.393 1.494 -0.805"], "saddle 2": ["O -1.501 0.577 -0.262", "Ge -0.298 -0.609 -0.968", "O -1.287 -2.004 -1.579", "O 0.047 0.162 -2.562", "Si 1.531 -1.165 0.489", "O -0.174 -2.056 1.400", "Cl -0.183 -3.718 1.760", "O -0.193 2.960 -0.008", "O -2.177 -0.523 2.208", "O 1.753 2.252 -1.821", "H -1.799 0.286 0.634", "H -1.412 -2.657 -0.872", "H 0.682 0.905 -2.432", "H 1.613 -0.406 1.762", "H 2.073 -2.546 0.433", "H 2.610 -0.429 -0.295", "H -0.759 3.670 -0.344", "H -0.741 2.135 -0.077", "H -1.437 -1.169 2.028", "H -1.876 0.002 2.965", "H 1.105 2.567 -1.142", "H 2.423 1.767 -1.315"], "the products' complex": ["O -1.044 -0.128 -2.005", "Ge -1.250 -0.252 -0.247", "O -2.941 -0.686 0.009", "O -0.295 -1.556 0.473", "Si -3.779 -1.962 0.636", "O -1.045 1.309 0.565", "Cl 1.903 0.629 -2.688", "O 2.770 0.958 1.677", "O 2.306 -1.148 -0.071", "O 1.345 2.401 -0.189", "H -0.115 0.109 -2.257", "H -0.199 1.755 0.303", "H 0.682 -1.444 0.289", "H -3.453 -3.213 -0.093", "H -5.219 -1.655 0.482", "H -3.458 -2.144 2.074", "H 3.693 1.248 1.725", "H 2.332 1.597 1.068", "H 2.555 -0.454 0.585", "H 2.251 -0.660 -0.923", "H 1.406 3.351 -0.372", "H 1.557 1.945 -1.042"]}, "run_times": ["search by a learned potential (OrbMol-v2) plus a model of solvation, 5 runs (11 to 22 atoms): 72 to 1,137 s each on 16 vCPUs (AMD EPYC).", "convergence of saddles, with the descents to their ends, by B3LYP-D4 in C-PCM water, in PySCF, 5 runs (22 atoms): 365 to 882 s each on 8 vCPUs (AMD EPYC, Intel Xeon).", "relaxation of the lowest candidates by B3LYP-D4 in C-PCM water, in PySCF, 4 runs (22 atoms): 89 to 502 s each on 8 vCPUs (AMD EPYC, Intel Xeon).", "search by a learned potential (OrbMol-v2) plus a model of solvation, 3 runs (22 atoms): 246 to 328 s each on 32 vCPUs (AMD EPYC, Intel Xeon).", "vibrations by B3LYP-D4 in C-PCM water, in PySCF, 5 runs (22 atoms): 603 to 1,047 s each on 16 vCPUs (AMD EPYC, Intel Xeon).", "def2-TZVPD single points in PySCF, in four functionals in SMD water, and in ωB97M-V also in C-PCM and a vacuum, 15 runs (2 to 22 atoms): 9 to 1,060 s each on 4 vCPUs (AMD EPYC).", "relaxation of the lowest candidates by B3LYP-D4 in C-PCM water, in PySCF, 5 runs (2 to 12 atoms): 16 to 307 s each on 4 vCPUs (AMD EPYC, Intel Xeon).", "vibrations by B3LYP-D4 in C-PCM water, in PySCF, 5 runs (2 to 12 atoms): 7 to 275 s each on 4 vCPUs (AMD EPYC).", "search by a learned potential (OrbMol-v2) plus a model of solvation, 2 runs (2 to 3 atoms): 9 to 51 s each on 4 vCPUs (AMD EPYC)."]}